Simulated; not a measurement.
{"formula": "Sc5MgZr4", "space_group": "P4/mmm", "property": "electric field gradients and quadrupole couplings", "method": {"name": "r²SCAN", "program": "dft", "known_error": "In our tests on 74 crystals, none a known magnet or with a U, 83 quadrupole couplings lay typically 10% from the measured ones, but small ones can be far off, and in four salts with nearly degenerate d orbitals Fe's Mössbauer splittings were mostly 1.6 to 3 times too large."}, "notes": ["The gradients are for atoms at rest. Vzz is the tensor's principal value of largest size. A coupling is the size of eQVzz/h, for the isotope's tabulated quadrupole moment Q (Stone, IAEA, INDC(NDS)-0833, 2021). A site's number counts its element's sites in the structure's order.", "The gradients are those of the magnetic state, whose order, uneven filling of the orbitals or slight distortion can give a site a gradient or an asymmetry that the structure's symmetry forbids. Where it makes a site's atoms differ, the largest is given. An NQR line leaves out the hyperfine field of that order, which would split it."], "caution": "Some of these results are doubtful; see the notes after them.", "values": {"sites": {"Sc1": {"Vzz_1e21_V_per_m2": -0.27, "asymmetry": 0.0, "Vzz_axis": "along c", "isotope": "45Sc", "quadrupole_coupling_size_MHz": 1.41, "highest_NQR_line_MHz": 0.302}, "Sc2": {"Vzz_1e21_V_per_m2": -0.18, "asymmetry": 0.0, "Vzz_axis": "along c", "isotope": "45Sc", "quadrupole_coupling_size_MHz": 0.957, "highest_NQR_line_MHz": 0.205}, "Sc3": {"Vzz_1e21_V_per_m2": 0.78, "asymmetry": 0.0, "Vzz_axis": "along c", "isotope": "45Sc", "quadrupole_coupling_size_MHz": 4.14, "highest_NQR_line_MHz": 0.887}, "Mg": {"Vzz_1e21_V_per_m2": -0.51, "asymmetry": 0.0, "isotope": "25Mg", "quadrupole_coupling_size_MHz": 2.47, "highest_NQR_line_MHz": 0.741}, "Zr1": {"Vzz_1e21_V_per_m2": 0.6, "asymmetry": 0.0, "isotope": "91Zr", "quadrupole_coupling_size_MHz": 2.54, "highest_NQR_line_MHz": 0.762}, "Zr2": {"Vzz_1e21_V_per_m2": 1.43, "asymmetry": 0.0, "isotope": "91Zr", "quadrupole_coupling_size_MHz": 6.09, "highest_NQR_line_MHz": 1.83}}}, "structure": {"cell": {"a": 3.232, "c": 22.781}, "sites": [["Sc", "1a", 0, 0, 0], ["Sc", "2g", 0, 0, 0.1997], ["Sc", "2g", 0, 0, 0.3986], ["Mg", "1d", 0.5, 0.5, 0.5], ["Zr", "2h", 0.5, 0.5, 0.1007], ["Zr", "2h", 0.5, 0.5, 0.3036]], "relaxed_in": "r²SCAN", "starting_structure": "a calculated one from the Alexandria database"}, "ground_state": {"method": "r²SCAN", "program": "dft", "energy_above_hull_meV_per_atom": 41, "magnetic_order": "antiferromagnetic", "kind_of_order_is_decided_in_this_method": false}, "notes_on_the_results": {"notes": ["At Sc2, a coarser mesh of k-points changes the gradient by 9%.", "At Mg, Zr1 and Zr2, a coarser mesh of k-points may change the gradient by up to a quarter, or by 0.04 × 10²¹ V/m² where it is small.", "The remaining notes are on the crystal's structure and ground state.", "The magnetic order is undecided, since the lowest states are too close to rank with confidence. DFT often gives a metal weak moments that the real one lacks, so this one's may not be real."]}, "run_times": {"this_property": ["r²SCAN single point with electric field gradients, 2 runs (20 atoms, spin-polarised): 81 s (242 k-points) and 99 s (392 k-points) on 16 vCPUs (AMD EPYC)."]}}